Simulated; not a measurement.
{"formula": "C12H12CdO6", "space_group": "C222_1", "property": "relaxed structure and formation energy", "method": {"name": "r²SCAN+rVV10", "program": "dft", "known_error": "On molecular and organic crystals with hydrogen in our tests, none with a Hubbard U, it put 14 formation energies 0.1 eV per atom below their measured enthalpies, and made volumes 5% too small, on average. Its competing phases and elements may have used one too. Put on one zero, their energies agreed within 0.13 meV per atom in nine of ten, but about one magnetic run in fifty ended in another state."}, "notes": ["The hull is built from a list of measured and predicted phases of these elements, in the same method. Most of those were relaxed by a learned potential and then loosely by DFT, which in a few left the potential's cell as it was.", "The formation energy leaves out zero-point energy, which matters with so much hydrogen.", "An organic compound can lie far above the hull and still keep, since its bonds change only over high barriers.", "The groups are judged by their atoms' distances, and leave out bonds to metals.", "A label such as H1 counts that element's sites, in the structure's order.", "The formation energy is relative to hcp Cd, H₂ molecules, graphite and O₂ molecules.", "Our list of phases has no other structure of this formula, so none was compared.", "The gap in r²SCAN+rVV10 is typically 20 to 30% too narrow, by our tests."], "structure": {"cell": {"a": 5.301, "b": 11.944, "c": 18.609}, "sites": [["Cd", "4a", 0.0508, 0, 0], ["H", "4b", 0, 0.5374, 0.25], ["H", "4b", 0, 0.951, 0.25], ["H", "8c", 0.0661, 0.2276, 0.1241], ["H", "8c", 0.0055, 0.4299, 0.5696], ["H", "8c", 0.1406, 0.3141, 0.5462], ["H", "8c", 0.1751, 0.4549, 0.3406], ["H", "8c", 0.2115, 0.1379, 0.3294], ["C", "4b", 0, 0.628, 0.25], ["C", "4b", 0, 0.8599, 0.25], ["C", "8c", 0.0377, 0.3174, 0.1242], ["C", "8c", 0.1649, 0.3147, 0.7945], ["C", "8c", 0.1684, 0.1974, 0.7948], ["C", "8c", 0.1528, 0.3644, 0.339], ["C", "8c", 0.2245, 0.3803, 0.0826], ["O", "8c", 0.1259, 0.173, 0.5418], ["O", "8c", 0.1667, 0.3948, 0.5562], ["O", "8c", 0.2416, 0.4867, 0.0877]], "relaxed_in": "r²SCAN+rVV10", "before_relaxation": {"source": "a measured one from the Crystallography Open Database", "space_group": "C222_1", "cell": {"a": 5.315, "b": 11.977, "c": 19.719}, "sites": [["Cd", "4a", 0.0047, 0, 0], ["H", "4b", 0, 0.5534, 0.25], ["H", "4b", 0, 0.9388, 0.25], ["H", "8c", 0.04, 0.2447, 0.1299], ["H", "8c", 0.066, 0.423, 0.5641], ["H", "8c", 0.179, 0.3267, 0.547], ["H", "8c", 0.1845, 0.4431, 0.3406], ["H", "8c", 0.2394, 0.1488, 0.3227], ["C", "4b", 0, 0.631, 0.25], ["C", "4b", 0, 0.8612, 0.25], ["C", "8c", 0.0203, 0.3217, 0.1275], ["C", "8c", 0.1568, 0.3117, 0.7933], ["C", "8c", 0.1624, 0.1956, 0.7936], ["C", "8c", 0.163, 0.3662, 0.3375], ["C", "8c", 0.1987, 0.3842, 0.0843], ["O", "8c", 0.1581, 0.1694, 0.5451], ["O", "8c", 0.205, 0.3959, 0.549], ["O", "8c", 0.2089, 0.4898, 0.0864]]}}, "values": {"formation_energy_eV_per_atom": -0.473, "energy_above_hull_meV_per_atom": 153, "cohesive_energy_eV_per_atom": 4.96, "band_gap_eV": 2.6, "gap_is_direct": false, "least_direct_gap_eV": 2.75, "density_g_per_cm3": 2.06, "volume_Å3_per_atom": 9.5, "magnetic_order": "none", "covalent_groups_of_non_metals_per_formula_unit": {"C12H8O4": 1, "H2O": 2}, "dimensions_of_bonding": 1, "is_polar": false, "nearest_neighbours_Å": {"H–O": 0.98, "H–C": 1.08, "C–O": 1.27, "C–C": 1.34, "Cd–O": 2.22}, "neighbours": {"Cd": "6 O (2 at 2.22, 2 at 2.32 and 2 at 2.40 Å)", "H1, H2, H3, H6 and H7": "1 C at 1.08 to 1.09 Å", "H4 and H5": "1 O at 0.98 to 0.99 Å, facing 1 O at 1.68 to 1.69 Å (O–H···O 169 to 170°)", "C1, C2, C3, C4 and C6": "1 H at 1.08 to 1.09 Å and 2 C at 1.34 to 1.46 Å (C–C–C 120 to 124°)", "C5": "3 C (2 at 1.40 and 1 at 1.46 Å)", "C7": "2 O at 1.27 and 1.28 Å (120° apart) and 1 C at 1.46 Å", "O1 and O3": "1 C at 1.27 to 1.28 Å and 1 Cd at 2.32 to 2.40 Å (C–O–Cd 90 to 94°)", "O2": "2 H at 0.98 and 0.99 Å (110° apart) and 1 Cd at 2.22 Å"}, "lowest_mixture_of_other_formulas": [{"formula": "H2O", "space_group": "R-3", "share_of_atoms": 0.387, "formation_energy_eV_per_atom": -1.067, "structure_is_from": "the Materials Project"}, {"formula": "C", "share_of_atoms": 0.371}, {"formula": "Cd(OH)2", "space_group": "Cm", "share_of_atoms": 0.161, "formation_energy_eV_per_atom": -1.19, "structure_is_from": "the Materials Project"}, {"formula": "CH4", "space_group": "I-43m", "share_of_atoms": 0.081, "formation_energy_eV_per_atom": -0.258, "structure_is_from": "the Materials Project"}], "energy_above_that_mixture_meV_per_atom": 153}, "measured": ["Measured at an unlisted temperature: a = 5.315 Å, b = 11.977 Å and c = 19.719 Å (Sun et al., CrystEngComm, 2015; COD 7219121). The relaxed volume is 6.1% smaller. In the measured cell, the relaxed fractional coordinates put every atom but H within 0.25 Å of its measured place, and every H within 0.35 Å. A measured place of H is often rough, above all where it was found with X-rays, which hardly see H and put it too near the atom that it is bonded to."], "notes_on_the_results": {"notes": ["DFT reaches this structure both by itself and after a learned potential has taken the relaxation's first steps. No distortion of lower symmetry was looked for, except any that an order of spins or orbitals brings, so the crystal may be unstable against one.", "Its volume ends 6% smaller than in the measured structure from which it began. The calculation leaves out thermal and zero-point expansion.", "The strongest bonds, judged by their lengths, form chains, and the shortest contact between those is H–O at 1.68 Å. Between atoms other than H it is O–O at 2.65 Å.", "No moments survive from a start with parallel spins.", "The band gap is indirect, from a point near k = (0.33, 1, 0) to the zone-boundary point k = (0, 1, 0). The least direct gap lies at a point near k = (0.13, 1, 0). Here k is in the reciprocal axes of the conventional cell."]}, "run_times": {"relaxation_and_ground_state": ["The learned potential PET-MAD, first guess at the structure, which DFT may not use (62 atoms): 38 s on 4 vCPUs (AMD EPYC).", "r²SCAN+rVV10 single point, 2 runs (62 atoms, 24 k-points, spin-polarised): 28 to 32 s each on 16 vCPUs (AMD EPYC).", "r²SCAN+rVV10 relaxation, 5 runs (62 atoms): from 16 s (12 k-points, 3 steps) to 73 s (24 k-points, 14 steps) on 16 vCPUs (AMD EPYC), summing to 3.0 min.", "r²SCAN+rVV10 single point with band energies, 2 runs (62 atoms, 24 k-points): 33 s (bands at 41 k-points) and 34 s (bands at 35 k-points) on 16 vCPUs (AMD EPYC).", "Together these used 85 vCPU-minutes."]}}